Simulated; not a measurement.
{"formula": "IrP3", "space_group": "Im-3", "property": "elastic stiffness", "method": {"name": "r²SCAN, from the stresses under strains of about 1% with the atoms relaxed, at 0 K", "program": "dft", "known_error": "In our tests of r²SCAN on semiconductors and insulators without moments, the bulk modulus was typically 6% from the measured one (167 crystals), and the shear modulus 4%, mostly too high (57)."}, "notes": ["The constants are the independent ones, in Voigt's notation.", "The first three moduli are a polycrystal's, as Hill's means of Reuss's and Voigt's bounds, and they give the sound speeds and the Debye temperature. The hydrostatic bulk modulus is a single crystal's, in the limit of zero pressure. The minimum conductivity is Cahill's estimate of what vibrations alone would carry in the same solid fully disordered, at high temperature, and isn't the crystal's.", "An elastically stable crystal can still have unstable vibrations.", "The values leave out spin–orbit coupling."], "caution": "The crystal's structure or ground state is in some doubt; see the notes after the results.", "structure": {"cell": {"a": 8.043}, "sites": [["Ir", "8c", 0.25, 0.25, 0.25], ["P", "24g", 0, 0.1393, 0.3542]], "relaxed_in": "r²SCAN", "starting_structure": "a calculated one from the Materials Project"}, "values": {"bulk_modulus_GPa": 183, "shear_modulus_GPa": 128, "young_modulus_GPa": 311, "poisson_ratio": 0.22, "elastically_stable": true, "elastic_constants_GPa": {"C11": 358, "C12": 96.2, "C44": 125}, "density_g_per_cm3": 7.28, "hydrostatic_bulk_modulus_GPa": 183, "bulk_modulus_bounds_GPa": [183, 183], "shear_modulus_bounds_GPa": [128, 128], "universal_anisotropy_index": 0.0, "bulk_over_shear_modulus": 1.44, "young_moduli_along_x_y_z_GPa": [317, 317, 317], "linear_compressibilities_along_x_y_z_per_TPa": [1.82, 1.82, 1.82], "longitudinal_sound_speed_km_per_s": 6.97, "transverse_sound_speed_km_per_s": 4.19, "mean_sound_speed_km_per_s": 4.63, "debye_temperature_K": 544, "minimum_lattice_thermal_conductivity_W_per_m_K": 1.3}, "measured": ["Measured: density 7.36 g/cm³ (skutterudite)."], "ground_state": {"method": "r²SCAN", "program": "dft", "energy_above_hull_meV_per_atom": 0, "magnetic_order": "none"}, "notes_on_the_results": {"notes": ["The remaining notes are on the crystal's structure and ground state.", "In r²SCAN, a gap as narrow as this crystal's is often half the real one, or less."]}, "run_times": {"this_property": ["r²SCAN relaxation in a fixed cell for the elastic constants, 2 runs (16 atoms, 9×9×9 k-mesh): 76 s (4 steps) and 92 s (5 steps) on 16 vCPUs (AMD EPYC)."]}}